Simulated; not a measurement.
{"formula": "Cs2PaI6", "space_group": "Fm-3m", "property": "band gap", "method": {"name": "HSE06, without phonons or spin–orbit coupling", "program": "dft", "known_error": "We have no test on such magnets, and in our tests on four magnetic dioxides of actinides HSE06 missed the measured gap by 0.3 eV on average."}, "notes": ["Whether the gap is direct is judged in the zone of the magnetic cell, which is twice as large as the crystal's primitive cell and folds its bands.", "Spin–orbit coupling, which is left out, splits a partly filled f shell, and may change this gap markedly.", "The remaining notes are on the crystal's structure and ground state.", "Few compounds of Pa have been made, so a missing competing phase is likelier than usual.", "A partly filled 5f shell has several states in r²SCAN, and a calculation can end in one that is up to 0.1 eV per atom above the lowest, with another gap and another ranking of the magnetic orders.", "r²SCAN puts the filled 5f levels of protactinium too high and the empty ones too low, so the real gap may be much wider than r²SCAN's, as it was by 1.5 to 2 eV in our tests of three dioxides.", "r²SCAN+rVV10 can choose the wrong magnetic order, or give one to a crystal that really has none."], "caution": "The crystal's structure or ground state is in some doubt; see the notes after the results.", "values": {"band_gap_eV": 3.16, "gap_type": "direct", "least_direct_gap_eV": 3.16, "band_gap_with_spin_orbit_eV": null}, "structure": {"cell": {"a": 11.871}, "sites": [["Cs", "8c", 0.25, 0.25, 0.25], ["Pa", "4a", 0, 0, 0], ["I", "24e", 0.2545, 0, 0]], "relaxed_in": "r²SCAN+rVV10", "starting_structure": "a calculated one from the Open Quantum Materials Database"}, "ground_state": {"method": "r²SCAN+rVV10", "program": "dft", "energy_above_hull_meV_per_atom": 0, "band_gap_eV": 1.14, "band_gap_with_spin_orbit_eV": 0.97, "magnetic_order": "antiferromagnetic"}, "notes_on_the_results": {"notes": ["The moments change markedly in HSE06: one on Pa is 0.99 μB and has turned over, against 1.03 μB in r²SCAN+rVV10.", "HSE06 with spin–orbit coupling isn't set up here for magnets. The change that the coupling makes in r²SCAN+rVV10 would leave a gap of 2.99 eV, but what it does to this partly filled shell there needn't hold in HSE06.", "The remaining notes are on the crystal's structure and ground state.", "The crystal's relaxation began in space group I4/mmm with 9 atoms in the primitive cell, and ended within 0.03 Å of the higher symmetry of space group Fm-3m.", "The ground state's moments on protactinium are the spins alone, without the orbital moments that spin–orbit coupling brings. The real moments on protactinium, and their order, may be quite different, or they may vanish.", "The spins lie 8.4 Å or more apart and hardly couple, so they would be paramagnetic at all but the lowest temperatures.", "The ground state's band edges weren't searched for again with spin–orbit coupling, so its gap with that may be too wide."]}, "run_times": {"this_property": ["HSE06 single point with band energies, 2 runs (18 atoms, 8 k-points, bands at 3 k-points, spin-polarised): 5.1 to 6.3 min each on 32 vCPUs (Intel Xeon).", "PBEsol+U single point, 2 runs (18 atoms, 4 k-points, spin-polarised): 17 to 37 s each on 4 vCPUs (Intel Xeon).", "PBEsol+U search for the lowest filling of the orbitals (18 atoms, 4 k-points, spin-polarised, light settings): 25 s on 4 vCPUs (Intel Xeon).", "Together these used 6.2 vCPU-hours."]}}